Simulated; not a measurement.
{"formula": "HfIrSn", "space_group": "P-62m", "property": "phonon spectrum", "method": {"name": "harmonic phonons by finite displacements in r²SCAN", "program": "Our DFT code for the forces and phonopy 4.13 for the interpolation, with our own scripts for the force constants and sums", "known_error": "In our tests of r²SCAN, 11 of 136 crystals with a measured structure had an imaginary mode, and in 7 crystals whose lowest mode was at 20i to 73i cm⁻¹, VASP's lay within 9 cm⁻¹ of it."}, "notes": ["The force constants are from frozen waves at 6 distinct wavevectors, on a superlattice that is at least 14 Å across.", "The electrons are smeared by 0.15 eV, which weakens any anomaly that comes from the Fermi surface.", "The zone's boundary is listed only where a wave doubles the cell.", "In a metal an imaginary mode can depend on the functional: in our test on a compound without moments, one of about 70i cm⁻¹ in r²SCAN was a real 75 in PBEsol.", "The k-points can move a metal's low modes far: in our tests a denser mesh raised one by half in one metal, and made a large imaginary one real in another.", "The dispersion's lines are in the reciprocal axes of the conventional cell, and run from Γ up to the wave that doubles the primitive cell. A point with * is interpolated, which is least sure for the lowest branches, and can make a real mode imaginary.", "A negative frequency is an imaginary one.", "The values leave out spin–orbit coupling.", "The remaining notes are on the crystal's structure and ground state.", "A real form can lie above another if it is made at high pressure or temperature. DFT can also misrank two forms, as r²SCAN puts rutile above anatase, and hcp Co above bcc."], "caution": "Some of these results are doubtful; see the notes after them.", "values": {"has_imaginary_modes": true, "most_imaginary_frequency_cm-1": -81, "most_imaginary_at": "A", "highest_frequency_cm-1": 236, "optical_frequencies_at_gamma_cm-1": [69, 70, 70, 71, 86, 90, 90, 104, 104, 104, 125, 128, 128, 140, 140, 151, 151, 183, 190, 190, 203, 203, 204, 208], "frequencies_at_zone_boundary_cm-1": {"A": [-81, -26, 58, 58, 70, 70, 98, 98, 99, 99, 105, 116, 116, 128, 128, 131, 131, 148, 159, 174, 179, 179, 196, 196, 199, 199, 236], "L": [-72, -62, 66, 73, 74, 79, 85, 86, 91, 94, 107, 109, 110, 111, 120, 125, 132, 154, 178, 183, 184, 186, 190, 194, 194, 198, 233], "M": [42, 55, 58, 59, 61, 72, 83, 86, 92, 98, 99, 104, 111, 114, 121, 127, 139, 146, 153, 158, 178, 184, 186, 201, 204, 205, 207]}, "dispersion_cm-1": {"(ζ, 0, 0)": {"ζ = 0": [0, 0, 0, 69, 70, 70, 71, 86, 90, 90, 103, 103, 105, 125, 128, 128, 140, 140, 151, 151, 183, 190, 190, 203, 203, 204, 208], "ζ = 1/4*": [28, 32, 49, 64, 69, 72, 81, 86, 89, 91, 96, 99, 111, 117, 131, 134, 136, 140, 152, 155, 181, 187, 190, 201, 203, 205, 208], "ζ = 1/2": [42, 55, 58, 59, 61, 72, 83, 86, 92, 98, 99, 104, 111, 114, 121, 127, 139, 146, 153, 158, 178, 184, 186, 201, 204, 205, 207]}, "(ζ, ζ, 0)": {"ζ = 0": [0, 0, 0, 69, 70, 70, 71, 86, 90, 90, 103, 103, 105, 125, 128, 128, 140, 140, 151, 151, 183, 190, 190, 203, 203, 204, 208], "ζ = 1/3*": [26, 63, 63, 65, 65, 65, 87, 87, 94, 96, 96, 111, 112, 118, 118, 131, 131, 145, 156, 156, 182, 182, 183, 202, 202, 206, 207], "ζ = 1/2": [42, 55, 58, 59, 61, 72, 83, 86, 92, 98, 99, 104, 111, 114, 121, 127, 139, 146, 153, 158, 178, 184, 186, 201, 204, 205, 207]}, "(0, 0, ζ)": {"ζ = 0": [0, 0, 0, 69, 70, 70, 71, 86, 90, 90, 103, 103, 105, 125, 128, 128, 140, 140, 151, 151, 183, 190, 190, 203, 203, 204, 208], "ζ = 1/4": [-39, 51, 51, 51, 69, 69, 76, 76, 97, 100, 108, 108, 114, 122, 122, 133, 133, 139, 171, 177, 177, 187, 187, 190, 201, 201, 227], "ζ = 1/2": [-81, -26, 58, 58, 70, 70, 98, 98, 99, 99, 105, 116, 116, 128, 128, 131, 131, 148, 159, 174, 179, 179, 196, 196, 199, 199, 236]}}, "density_of_states": {"bin_width_cm-1": 20, "percent_of_modes": [0, 3, 4, 13, 14, 14, 13, 4, 5, 19, 5, 2], "percent_imaginary": 3.7}, "mean_frequency_cm-1": null, "zero_point_energy_meV_per_atom": null, "vibrational_entropy_J_per_K_mol_atoms": null, "isochoric_heat_capacity_J_per_K_mol_atoms": null}, "structure": {"cell": {"a": 7.302, "c": 3.697}, "sites": [["Hf", "3f", 0.3945, 0, 0], ["Ir", "1a", 0, 0, 0], ["Ir", "2d", "1/3", "2/3", 0.5], ["Sn", "3g", 0.7326, 0, 0.5]], "relaxed_in": "r²SCAN", "starting_structure": "a calculated one from the Materials Project"}, "ground_state": {"method": "r²SCAN", "program": "our DFT code", "energy_above_hull_meV_per_atom": 43, "magnetic_order": "none"}, "notes_on_the_results": {"notes": ["The imaginary modes weren't calculated again with more k-points, although too few can make one where the bands are steep.", "There are imaginary modes at 4 of the 6 wavevectors that were calculated. The lowest calculated mode is 81i cm⁻¹ at A. It has 77% of its kinetic energy on Ir and 23% on Hf. Ir moves furthest. So the crystal, as calculated, would distort at 0 K, unless zero-point motion prevents it. Heat can make such a structure stable, which harmonic phonons can't show.", "The sums over the modes don't count as values, since they need every mode to be real. With every imaginary mode, which is 3.7% of all, taken as a real one of the same size, the sums over the zone give a mean frequency of 125 cm⁻¹, a zero-point energy of 23.3 meV per atom, and at 298 K an entropy of 40.7 and a heat capacity of 24.1 J/(K·mol of atoms).", "The remaining notes are on the crystal's structure and ground state.", "The crystal lies 43 meV per atom above another structure of this formula, one from OQMD in space group F-43m."]}, "run_times": {"this_property": ["Our DFT code, r²SCAN single point (9 atoms, 768 k-points): 40 s on 4 vCPUs (Intel Xeon).", "Our DFT code, r²SCAN single point, 39 runs: from 41 s (9 atoms, 768 k-points) to 4.9 min (36 atoms, 192 k-points) on 16 vCPUs (AMD EPYC), summing to 84 min.", "phonopy, phonon spectrum and thermal properties from given force constants (9 atoms): 2 s on 4 vCPUs (AMD EPYC).", "phonopy, phonon density of states from given force constants (9 atoms): 2 s on 4 vCPUs (AMD EPYC).", "phonopy, phonon dispersion from given force constants (9 atoms): 2 s on 4 vCPUs (AMD EPYC).", "Together these used 22 vCPU-hours."]}}